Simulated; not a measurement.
{"formula": "CaHPO4", "space_group": "P1", "property": "surface energy and band edges", "of": {"face": "(0 2 1)", "terminations": ["O, with H (out of HO) at 0.39 Å, CaPO5 (out of Ca2P2O5) at 1.36 Å, P (out of HP) at 2.26 Å, Ca2PO3 (out of Ca2PO4) at 2.56 Å and O at 2.77 Å beneath it as cut", "O (out of Ca2PO4), with O at 0.08 Å, H (out of HP) at 0.18 Å, CaP (out of Ca2P2O5) at 1.04 Å, O at 1.50 Å, O at 1.95 Å, O (out of HO) at 2.03 Å, H at 2.15 Å, HO at 2.26 Å and O at 3.01 Å beneath it as cut"]}, "method": {"name": "r²SCAN on a slab", "program": "dft"}, "notes": ["The cut isn't flat, but goes round some atoms.", "The cut breaks 13.0 Ca–O (2.31 to 2.58 Å) bonds per nm², besides 4.3 H···O (1.53 to 1.57 Å) hydrogen bonds, for the two new faces together.", "The slab's two sides differ, so its energy and stress are their means, and any pair of numbers is in the order of the terminations.", "The slab is bare and stoichiometric. A learned potential (PET-OMat) chose its cut.", "The remaining notes are on the crystal's structure and ground state.", "The gap in r²SCAN is typically 20 to 30% too narrow, by our tests."], "caution": "Some of these results are doubtful; see the notes after them.", "structure": {"cell": {"a": 6.63, "b": 6.913, "c": 7.003, "alpha": 75.92, "beta": 83.64, "gamma": 88.43}, "sites": [["Ca", "1a", 0, 0, 0], ["Ca", "1a", 0.1229, 0.4108, 0.5453], ["Ca", "1a", 0.395, 0.8995, 0.6055], ["Ca", "1a", 0.7236, 0.5485, 0.939], ["H", "1a", 0.3056, 0.2559, 0.218], ["H", "1a", 0.5622, 0.7005, 0.2961], ["H", "1a", 0.6759, 0.2366, 0.8138], ["H", "1a", 0.8261, 0.1736, 0.3173], ["P", "1a", 0.1833, 0.5012, 0.986], ["P", "1a", 0.5034, 0.9983, 0.0608], ["P", "1a", 0.6124, 0.4059, 0.4768], ["P", "1a", 0.9389, 0.9171, 0.5476], ["O", "1a", 0.0389, 0.6697, 0.0111], ["O", "1a", 0.0494, 0.0586, 0.6408], ["O", "1a", 0.0682, 0.3559, 0.9012], ["O", "1a", 0.0823, 0.7486, 0.5205], ["O", "1a", 0.2293, 0.3877, 0.2053], ["O", "1a", 0.3497, 0.9857, 0.9214], ["O", "1a", 0.3826, 0.5702, 0.8622], ["O", "1a", 0.4075, 0.0442, 0.252], ["O", "1a", 0.444, 0.2551, 0.5583], ["O", "1a", 0.5018, 0.6173, 0.4319], ["O", "1a", 0.6444, 0.816, 0.1], ["O", "1a", 0.6621, 0.177, 0.9615], ["O", "1a", 0.7299, 0.3813, 0.2838], ["O", "1a", 0.7374, 0.8486, 0.6676], ["O", "1a", 0.7601, 0.4045, 0.6313], ["O", "1a", 0.8982, 0.0382, 0.3293]], "relaxed_in": "r²SCAN", "starting_structure": "a calculated one from the Materials Project", "slab": {"atoms": 168, "thickness_A": 20.1, "surface_cell": {"a": 6.63, "b": 14.03, "gamma": 95.6}}}, "values": {"mean_surface_energy_J_per_m2": null, "ionisation_energy_eV": null, "electron_affinity_eV": null}, "ground_state": {"method": "r²SCAN", "program": "dft", "energy_above_hull_meV_per_atom": 0, "magnetic_order": "none"}, "notes_on_the_results": {"notes": ["As cut, the slab has an electric field inside, from a polar cut or from charge that passes between its sides, and it wasn't relaxed. Another termination of this face needn't have one. Such a field tilts a slab's levels, and makes its energy depend on its thickness. So its figures are unreliable, and none is given as a value.", "The remaining notes are on the crystal's structure and ground state.", "Learned potentials relaxed some other structures of this formula and put them higher, and DFT didn't calculate them, so one may still be lower."], "on_the_method": {"known_error": "None applies, since it gives no value."}}, "run_times": {"this_property": ["The learned potential PET-OMat, first guess at the structure, which DFT may not use (28 atoms): 19 s on 4 vCPUs (AMD EPYC).", "The learned potential PET-OMat, screening and relaxations of candidate slabs, 6 runs (at most 128 atoms): from 3.4 min (1 face) to 19 min (15 faces) on 16 vCPUs, summing to 53 min.", "r²SCAN single point, 18 runs: from 11 s (28 atoms, 45 k-points) to 9.4 min (168 atoms, 36 k-points, cell with vacuum) on 16 vCPUs (AMD EPYC), summing to 43 min.", "r²SCAN single point (28 atoms, 48 k-points): 7 s on 16 vCPUs (AMD EPYC).", "r²SCAN single point, 2 runs (28 atoms): 16 s (36 k-points) and 47 s (48 k-points) on 4 vCPUs.", "r²SCAN single point with band energies, 2 runs (28 atoms, bands at 1 k-point): 20 s (3×3×3 k-mesh) and 21 s (24 k-points) on 4 vCPUs (AMD EPYC).", "HSE06 single point (28 atoms, 3×3×3 k-mesh): 22 s on 16 vCPUs (AMD EPYC).", "Together these used 26 vCPU-hours.", "These runs were for 7 cuts of its faces together."]}}